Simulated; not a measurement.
{"formula": "KPbBiCl6", "space_group": "P-31c", "property": "band gap", "method": {"name": "HSE06, without phonons or spin–orbit coupling, but for the values that name the coupling", "program": "dft", "known_error": "In our tests on ten halides of Tl or Pb, HSE06 without spin–orbit coupling missed the measured gap by 0.3 eV on average, either way."}, "notes": ["The change that spin–orbit coupling makes to the gap is from HSE06 made self-consistent with it.", "In our tests on five halides of Tl or Pb, HSE06's gap with the coupling was 0.4 to 1.0 eV narrower than the measured one."], "structure": {"cell": {"a": 7.292, "c": 12.729}, "sites": [["K", "2b", 0, 0, 0], ["Pb", "2c", "1/3", "2/3", 0.25], ["Bi", "2d", "2/3", "1/3", 0.25], ["Cl", "12i", 0.0181, 0.3712, 0.6273]], "relaxed_in": "r²SCAN+rVV10", "starting_structure": "a calculated one from the Alexandria database"}, "values": {"band_gap_eV": 4.26, "gap_type": "direct", "valence_top_at": "Γ", "conduction_bottom_at": "Γ", "least_direct_gap_eV": 4.26, "band_gap_with_spin_orbit_eV": 3.41, "least_direct_gap_with_spin_orbit_eV": 3.41}, "ground_state": {"method": "r²SCAN+rVV10", "program": "dft", "energy_above_hull_meV_per_atom": 50, "band_gap_eV": 3.71, "band_gap_with_spin_orbit_eV": 2.88, "magnetic_order": "none"}, "run_times": {"this_property": ["HSE06 single point with band energies (18 atoms, 12 k-points, bands at 2 k-points): 28 s on 16 vCPUs (Intel Xeon).", "HSE06 single point (18 atoms, 12 k-points): 13 s on 16 vCPUs (AMD EPYC).", "HSE06+SOC single point (18 atoms, 12 k-points): 90 s on 16 vCPUs (AMD EPYC).", "Together these used 35 vCPU-minutes."]}}